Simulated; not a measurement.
{"formula": "GeAs4Te7", "space_group": "P-3m1", "property": "Seebeck coefficient against doping and temperature", "of": {"carriers": "holes"}, "method": {"name": "Boltzmann equation at a constant relaxation time, on HSE06's bands with spin–orbit coupling, as our own script fitted them to its levels and r²SCAN's", "program": "The DFT code and BoltzTraP2 26.3.1", "known_error": "In our tests on five undoped semimetals at 300 K, it had the wrong sign in two, and missed the measured coefficients by 8 to 79 μV/K, while it gave another, Fe₂VAl, a false gap of about 1 eV. In later tests with the DFT code on ScAs and WSi₂, whose bands overlap by over 1 eV, it had the right signs, and missed their small coefficients by up to 7 μV/K. In our tests on 16 doped crystals with gaps under 1 eV in r²SCAN, it missed 66 measured coefficients by 20 μV/K in the median, and nine in ten by under 70."}, "notes": ["BoltzTraP2 interpolated the bands from 170 k-points that symmetry leaves distinct, and misses further points near the edges by about 20 meV.", "Each mass is that of one parabolic band with as many holes and the same conductivity or Seebeck coefficient. Those are of the holes alone, and count the undoped crystal's own among them. The Seebeck mass is null where no such band was found.", "The values without an axis are for grains of all orientations side by side.", "While one sign of carrier conducts, the coefficient depends on how the relaxation time changes with energy, and not on its length. The second set of values has scattering in proportion to the density of states, which in doped crystals missed measurements by more, nearly always falling short, and sometimes had the wrong sign.", "The highest power factor is sought among the dopings of 10¹⁷ to 10²¹ per cm³ that give the coefficient the carriers' own sign, and leave the Fermi level within 0.5 eV of the gap.", "Doping only moves the Fermi level in the static crystal's bands, which is crude at 10²¹ per cm³. Phonon drag and polarons are left out, and whether the crystal can be so doped or so heated isn't calculated.", "The remaining notes are on the crystal's structure and ground state.", "The ground state's two gaps alone don't show whether spin–orbit coupling has inverted the bands.", "With spin–orbit coupling a gap in r²SCAN+rVV10 is usually too narrow, unless the bands are inverted, so it needn't be nearer the real one than the gap without."], "caution": "Some of these results are doubtful; see the notes after them.", "structure": {"cell": {"a": 4.076, "c": 23.176}, "sites": [["Ge", "1a", 0, 0, 0], ["As", "2d", "1/3", "2/3", 0.1556], ["As", "2d", "1/3", "2/3", 0.421], ["Te", "1b", 0, 0, 0.5], ["Te", "2c", 0, 0, 0.223], ["Te", "2d", "1/3", "2/3", 0.6472], ["Te", "2d", "1/3", "2/3", 0.9247]], "relaxed_in": "r²SCAN+rVV10", "starting_structure": "a calculated one from the Materials Project"}, "values": {"seebeck_coefficient_microvolt_per_K": null}, "ground_state": {"method": "r²SCAN+rVV10", "program": "dft", "energy_above_hull_meV_per_atom": 21, "magnetic_order": "none"}, "notes_on_the_results": {"notes": ["The interpolation misses further points near the edges by about 20 meV, which is more than our check allows. So the figures are only a guide, and aren't counted as this crystal's values.", "The bands are r²SCAN's, corrected by a fit to HSE06's own levels at 46 k-points. Near the edges the fit misses a point that is left out of it by about 7 meV, on average.", "The bands have a gap of 0.29 eV, against a gap of 0.13 eV in r²SCAN with spin–orbit coupling. HSE06 was made self-consistent on a thin k-mesh, which can widen a narrow gap by about 0.05 eV.", "Within 0.3 eV of their top, the valence bands have maxima at a point near k = (0, 0.14, 0.33) (6 valleys), at A (one valley, 0.12 eV lower), at Γ (one valley, 0.29 eV lower) and at a point near k = (0.07, 0, 0.13) (6 valleys, 0.30 eV lower). Here k is in the reciprocal axes of the conventional cell. Valleys with a barrier of under 15 meV between them count as one.", "In so long a cell, one of the valleys that are listed at Γ and A may be only another's fold along c.", "The undoped crystal's own electrons and holes change the coefficient by 10 μV/K or more up to 10¹⁹ per cm³ at 600 K and up to 10²⁰ at 900 K, and the second set's often at heavier doping and lower temperature too. Those values hang on the gap, and on giving electrons and holes the same relaxation time.", "The undoped values hang on the gap, and the coefficient above all on the assumption that electrons and holes have the same relaxation time. At 300, 600 and 900 K the two sets disagree even in its sign, so the bands alone don't settle it. At 300 K they hold only for a perfect crystal, since a real one's defects can outnumber so few carriers.", "The remaining notes are on the crystal's structure and ground state.", "In r²SCAN+rVV10, a gap as narrow as this crystal's is often half the real one, or less."]}, "run_times": {"this_property": ["r²SCAN single point, 2 runs (12 atoms): 7 s (36 k-points) and 11 s (144 k-points) on 4 vCPUs (AMD EPYC).", "r²SCAN single point with band energies, 4 runs (12 atoms, 144 k-points): from 9 s (bands at 85 k-points) to 16 s (bands at 107 k-points) on 16 vCPUs (AMD EPYC), summing to 51 s.", "r²SCAN single point with band energies (12 atoms, 144 k-points, bands at 29 k-points): 12 s on 4 vCPUs (AMD EPYC).", "r²SCAN+SOC single point with band energies, 7 runs (12 atoms, 98 k-points): from 16 s (bands at 4 k-points) to 1.8 min (bands at 53 k-points) on 16 vCPUs (AMD EPYC), summing to 5.0 min.", "Gaussian-process model of a hybrid's correction to the bands, 4 runs: 1 to 2 s each on 4 vCPUs, summing to 5 s.", "HSE06+SOC single point with band energies, 6 runs (12 atoms, 16 k-points, light settings): from 96 s (bands at 6 k-points) to 2.2 min (bands at 9 k-points) on 32 vCPUs (AMD EPYC), summing to 11 min.", "BoltzTraP2, band interpolation and Boltzmann transport (12 atoms, 13 bands, 170 irreducible k-points): 9 s on 4 vCPUs (Intel Xeon).", "BoltzTraP2, band interpolation and search for valleys (12 atoms, 13 bands, 170 irreducible k-points): 5 s on 4 vCPUs (Intel Xeon).", "Together these used 7.5 vCPU-hours."]}}